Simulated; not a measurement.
{"formula": "Eu3Os2O10", "space_group": "C2/m", "property": "magnetic ground state among collinear orders", "method": {"name": "r²SCAN", "program": "dft", "known_error": "On compounds whose moments are Eu's in our tests, it told rightly whether a magnet has a net moment or is an antiferromagnet in 40 of 65, gave a net moment to 25 of the 51 antiferromagnets, and gave moments to all 6 that have no magnetic order. Its competing phases and elements may have used any of our builds. Put on one zero, their energies agreed within 0.13 meV per atom in nine of ten, but about one magnetic run in fifty ended in another state."}, "notes": ["The moments are spins alone, and a site's is that within a sphere whose radius is about 0.4 of its atom's shortest bond.", "A label such as Eu1 counts that element's sites, in the structure's order.", "The values with spin–orbit coupling rest on a further run, with no atom moved and the spins started along c. All the others leave it out.", "The polarisation is averaged over about 0.1 eV.", "r²SCAN can make the volume of a compound of divalent Eu 5% too small. It also binds trivalent Eu too weakly, by about 0.6 eV for each Eu atom beyond its usual error, in our test against measurement.", "r²SCAN can choose the wrong magnetic order in a metal."], "caution": "Some of these results are doubtful; see the notes after them.", "structure": {"cell": {"a": 7.718, "b": 7.769, "c": 6.892, "beta": 114.99}, "sites": [["Eu", "2a", 0, 0, 0], ["Eu", "4h", 0, 0.2572, 0.5], ["Os", "4i", 0.366, 0, 0.8236], ["O", "4i", 0.0946, 0, 0.7189], ["O", "4i", 0.3273, 0, 0.5261], ["O", "4i", 0.3512, 0, 0.1008], ["O", "8j", 0.1319, 0.2617, 0.2086]], "relaxed_in": "r²SCAN", "starting_structure": "a guess, made by putting other elements into another crystal's structure, and relaxing or resizing it with learned potentials"}, "values": {"magnetic_order": "ferromagnetic", "kind_of_order_is_decided_in_this_method": false, "net_moment_μB_per_formula_unit": 19.0, "magnetisation_T": 1.18, "site_moments_μB": {"Eu1": 6.12, "Eu2": 6.19, "Os": 0.06, "O1": -0.03, "O2": -0.05}, "spin_polarisation_at_fermi_level_percent": 99, "whole_band_gap_of_the_insulating_spin_eV": 0.17, "with_spin_orbit": {"sizes_of_spin_moments_μB": {"Eu": 6.13}, "net_spin_moment_μB_per_formula_unit": 18.93}, "without_it_on_the_same_k_points": {"sizes_of_spin_moments_μB": {"Eu": 6.17}, "net_spin_moment_μB_per_formula_unit": 19.0}, "list_of_orders": [{"order": "parallel spins", "energy_meV_per_magnetic_atom": 0}, {"order": "spins opposed in none of the Eu2–Eu2 pairs at 3.77 Å, none at 3.86 Å and half of the Eu1–Eu2 pairs at 3.98 Å", "energy_meV_per_magnetic_atom": 1.8}, {"order": "spins opposed in all of the Eu2–Eu2 pairs at 3.77 Å, half at 3.86 Å and none of the Eu1–Eu2 pairs at 3.98 Å", "energy_meV_per_magnetic_atom": 3.6}]}, "ground_state": {"method": "r²SCAN", "program": "dft", "energy_above_hull_meV_per_atom": 12}, "notes_on_the_results": {"notes": ["By their coarse meshes of k-points, the list's energies can be several meV off.", "Its Eu has a moment of about 6 μB, which marks it as trivalent, or nearly so. The real trivalent ion has no moment in its ground state, since its orbital moment, which is left out here, cancels its spin. r²SCAN also puts its one empty majority-spin 4f level at or just above the Fermi level, which closes any real gap or makes it far too narrow.", "The magnetic order is undecided, since the lowest states are too close to rank with confidence. One of them has opposed spins and no net moment, and the values are for another.", "No state is clearly lower than this one, of those found from 29 collinear starts. The list's distances and energies, per Eu, are from rougher runs with fewer k-points, on the structure relaxed from parallel spins. With the two compared states relaxed and with the full k-points, the best other state lies 0.3 meV per Eu lower. That is so slight that parallel spins are shown by convention. The list leaves out further states, from +4.8 up.", "It is a half-metal, with its gap in the minority spin. r²SCAN puts europium's filled 4f states too high, which often closes a gap, and then makes its magnetic order and spin polarisation unreliable. In that functional the crystal's electrons nearly fill whole bands, so the real one may well be a semiconductor."]}}